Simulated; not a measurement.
{"formula": "Ba2ZrS4", "space_group": "I4/mmm", "property": "barrier to an atom's migration", "of": {"atom": "S", "mechanism": "interstitial", "path": "the easiest"}, "method": {"name": "r²SCAN+rVV10 in a supercell, on paths from nudged elastic bands in the learned potential PET-MAD", "program": "The DFT code, with UPET 0.3.1 and ASE 3.30 for the paths", "known_error": "For insulators' own interstitials we have compared only four barriers with measurements, and plain r²SCAN was 0.2 to 0.4 eV too low for F in three fluorites, and 0.06 for Ag in AgBr."}, "notes": ["The barrier is the least energy, above the lowest form of one isolated interstitial, at which the hops that were found join into an endless path. The energy to make the interstitial, its binding to other defects, and zero-point motion are left out.", "The supercell has 63 atoms and repeats every 13.1 Å, with the crystal's lattice held. The supercell is neutral, but its interstitial may pass charge to the crystal's bands, and a real one may be charged.", "The potential's own figures, the hops' lengths, the neighbours at the saddle and the size corrections come from structures that the learned potential PET-MAD relaxed and DFT didn't. The potential was trained on r²SCAN.", "Each energy has its own size correction, for the strain between the defect and its periodic copies, which the potential finds in a cell of 252 atoms.", "For such a defect a potential can be much farther from DFT than for a simple ion in a salt.", "An element's sites are numbered in the order in which the structure lists them.", "The search follows a limited number of forms and hops, and can miss a lower path.", "Fixed settings of the search for hops, unless a run says otherwise: BFGS relaxes the defect's forms to 0.015 eV/Å or for 150 steps, whichever comes first. Each hop is first relaxed halfway along, in up to 5 of the roomiest ways past the atoms in between. Only hops that may bear on a barrier, and a few more, get a band, by one of those ways. Another way gets one only if its middle lies below that band's top, so a lower way can be missed. A band starts with 5 to 9 images between its ends, and has springs of 1 eV/Å² and the improved tangent. FIRE moves it to 0.3 eV/Å or for 25 steps, and then, with its top image climbing and looser limits for the others, to 0.04 eV/Å or for 80 steps. A band that passes a resting place is split there. A top image that hasn't settled is then moved on its own, by BFGS. A hop is given up if its ends relax to other places, if over 0.12 eV/Å is left on its top image, or if an atom jumps over 2.2 Å between images. In a larger cell BFGS relaxes each form and saddle to 0.01 eV/Å or for 110 steps, with a saddle kept from moving along its unstable mode, or along its band if none is found. It counts as lost there if its fastest atom's distance to one of its 4 nearest neighbours changes by over 0.3 Å. Any band still running 120 minutes into the search is stopped, and so is any relaxation at 180 minutes.", "Fixed settings of the denser bands in PET-MAD: up to 12 hops that still have no saddle, and may decide the easiest path or the barrier that was asked for, get such bands from two starts, and keep the lower. Those have 7 to 35 images between their ends, whatever number the run has set, and springs of 5 eV/Å². FIRE moves them whole for up to 250 steps, and only then do their top images climb, by BFGS. They are given up 220 minutes into the search, and in this potential the search's other two limits on time are 180 minutes longer than usual.", "Fixed settings of DFT's correction of a hop: it takes up to 10 quasi-Newton steps, which start from the potential's force constants and move no atom over 0.2 Å. They end once the next is predicted to change the energy by under 0.02 eV, or 0.06 after the last that is allowed, and that change is added. A saddle whose first forces reach 0.15 eV/Å (rms) is also tested by a step off it, if any step is left."], "caution": "The crystal's structure or ground state is in some doubt; see the notes after the results.", "structure": {"cell": {"a": 4.959, "c": 15.761}, "sites": [["Ba", "4e", 0, 0, 0.3582], ["Zr", "2a", 0, 0, 0], ["S", "4c", 0, 0.5, 0], ["S", "4e", 0, 0, 0.1636]], "relaxed_in": "r²SCAN+rVV10", "starting_structure": "a calculated one from the Materials Project"}, "values": {"barrier_eV": 0.46, "path_crosses_the_crystal": "in the ab plane", "hops_calculated_in_DFT": [{"between": "form A and form B", "atoms_move_in_step": false, "atoms_move_by_Å": [3.9, 3.29, 1.04], "saddle_above_the_lowest_form_eV": 0.46}, {"between": "form B and form B", "atoms_move_in_step": false, "atoms_move_by_Å": [5.06, 1.69], "saddle_above_the_lowest_form_eV": 0.46}, {"between": "form A and form B", "atoms_move_in_step": false, "atoms_move_by_Å": [5.29, 1.04], "saddle_above_the_lowest_form_eV": 0.46}, {"between": "form B and form B", "length_Å": 1.8, "saddle_above_the_lowest_form_eV": 0.47}, {"between": "form A and form A", "atoms_move_in_step": false, "atoms_move_by_Å": [3.28, 1.04, 1.04], "saddle_above_the_lowest_form_eV": 0.47}], "energy_above_the_lowest_form_eV": {"form A": 0.0, "form B": 0.05}, "neighbours_of_the_atom_that_moves_farthest": {"at_the_limiting_saddle": "2 Ba at 2.87 Å and 2 S at 2.46 Å", "nearest_other_atom_there": "Ba at 3.78 Å", "nearest_Ba_there_had_they_not_moved": "2.48 Å"}, "size_correction_in_the_barrier_eV": -0.14, "by_the_learned_potential_alone": {"barrier_eV": 0.43, "energies_along_the_limiting_hop_without_size_correction_eV": [0.0, 0.02, 0.1, 0.13, 0.09, 0.08, 0.13, 0.25, 0.44, 0.56, 0.24, 0.12, 0.09, 0.15, 0.08, 0.1, 0.23, 0.35, 0.25, 0.12, 0.07, 0.11, 0.13, 0.04, 0.0, 0.06, 0.13, 0.09, 0.07, 0.09, 0.18, 0.33, 0.56, 0.33, 0.19, 0.1, 0.07], "limiting_hop_bows_by_Å": 1.1}}, "ground_state": {"method": "r²SCAN+rVV10", "program": "dft", "energy_above_hull_meV_per_atom": 0, "magnetic_order": "none"}, "notes_on_the_results": {"notes": ["As the potential relaxes it, without DFT, the interstitial can rest in several forms. Form A is a pair of S atoms 2.07 Å apart, in place of one on a site of S2. Form B, which is 0.01 eV lower, is at (0.20, 0.50, 0.29), with 3 Ba at 2.95 to 3.08 Å and 1 S at 2.11 Å.", "The path passes a resting place that DFT didn't calculate, and that the potential, on a structure that it alone relaxed, puts within 0.09 eV of the lowest form. If DFT had it lower than that form, the barrier would be higher by the difference. For the lowest interstitial, the limiting saddle, the other form and the other saddles, DFT's energy is that of a structure which the potential relaxed and DFT didn't, since DFT's forces on it were already small. The path that was followed crosses the crystal along a, or along a like direction in a separate row. With other hops, which only the potential followed here and puts no higher than the limiting one, a path crosses the crystal in the ab plane.", "In the potential, and before any correction for the cell's size, the limiting hop has a resting place on the way, 0.56 eV below the saddle.", "The interstitial and the saddle were both started with a spin, and ended with none.", "On the potential's interstitial and saddle, r²SCAN+rVV10 found forces of 0.04 eV/Å (rms), for which the change from relaxing, under 0.02 eV, was only estimated.", "Of 40 candidate hops, the potential has a finished band for 19. The search dropped 9 of the 40 beforehand, for lying over about 5 eV halfway or for sliding to another resting place. With no correction for the cell's size, it has the limiting hop's top at 0.56 eV. The lowest hops that this calculation left to the potential are one from form A to form B, in which 2 atoms move together, by 1.04 and 0.85 Å, with its top at 0.14 eV; one from form A to form B, in which 2 atoms move together, by 1.94 and 1.04 Å, at 0.34 eV; one from form B to form B, of 2.10 Å along ⟨110⟩, at 0.34 eV. Those with no finished band include one from form A to form A, in which 4 atoms move, by 3.78, 3.02, 1.04 and 1.04 Å, whose roughly relaxed middle lies at 0.61 eV.", "Joining hops into one network in all three directions takes 0.78 eV, by a calculation that rests partly on structures which only the potential relaxed.", "In the supercell the potential has 0.56 eV for the saddle that limits its own easiest path, and on the same structures, with no atom moved, a second potential, PET-OMat, has 0.57 eV.", "The remaining notes are on the crystal's structure and ground state.", "At its size, the gap in r²SCAN+rVV10 is typically 20 to 40% too narrow, by our tests, and can be under half the real one."]}, "run_times": {"this_property": ["The learned potential PET-MAD, relaxations and nudged elastic bands for an interstitial's hops, then single points of the smaller cell in PET-OMat (64 atoms, at least 19 paths, minima and saddles relaxed again with 253 atoms): 3.0 h on 16 vCPUs (AMD EPYC).", "The learned potential PET-MAD, finite-difference Hessian to precondition DFT's steps, 7 runs (64 atoms): 33 to 59 s each on 4 vCPUs, summing to 5.5 min.", "r²SCAN+rVV10 single point, 7 runs (64 atoms, 4 k-points, spin-polarised): 23 to 37 s each on 16 vCPUs (AMD EPYC), summing to 3.6 min.", "Together these used 49 vCPU-hours."]}}